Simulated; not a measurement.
{"formula": "AgCrHfS4", "space_group": "P2/m", "property": "altermagnetism and spin splitting", "method": {"name": "r²SCAN", "program": "dft", "known_error": "Its classing of a given order agreed with a second analysis for all 137 antiferromagnets in our tests, so it is as sure as the calculated order and structure."}, "notes": ["The values leave out spin–orbit coupling.", "The remaining notes are on the crystal's structure and ground state.", "r²SCAN can choose the wrong magnetic order, or give one to a crystal that really has none."], "caution": "The crystal's structure or ground state is in some doubt; see the notes after the results.", "structure": {"cell": {"a": 6.128, "b": 3.604, "c": 12.964, "beta": 86.31}, "sites": [["Ag", "1a", 0, 0, 0], ["Ag", "1h", 0.5, 0.5, 0.5], ["Cr", "2m", 0.0385, 0, 0.7478], ["Hf", "2n", 0.5268, 0.5, 0.7541], ["S", "2m", 0.2788, 0, 0.3569], ["S", "2m", 0.3437, 0, 0.8648], ["S", "2n", 0.1309, 0.5, 0.1461], ["S", "2n", 0.2011, 0.5, 0.6432]], "relaxed_in": "r²SCAN", "starting_structure": "a calculated one from the Materials Project"}, "values": {"is_altermagnet": false, "largest_spin_moment_within_a_sphere_μB": 2.76}, "ground_state": {"method": "r²SCAN", "program": "dft", "energy_above_hull_meV_per_atom": 28, "magnetic_order": "antiferromagnetic"}, "notes_on_the_results": {"notes": ["In the calculated order, spins are parallel out to 3.60 Å, and opposed in all of the Cr–Cr pairs at 6.13 Å and in all at 6.47 Å. The real crystal's pattern can be another.", "It isn't an altermagnet, since a translation takes one spin's atoms to the other's, which makes the two spins' bands the same at every k-point. None of the orders that were searched is one.", "The remaining notes are on the crystal's structure and ground state.", "Another structure of this formula, one from the Materials Project in space group Imma, lies 24 meV per atom below the crystal.", "Without a U, the gap in r²SCAN of a compound with moments on an open d shell can be several times too narrow."]}}